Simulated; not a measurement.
{"material": "amorphous SiO₂/largely crystalline HfO₂ with an oxide layer of 75% Sn and 25% Mo", "family": "dipole layers between amorphous silica and largely crystalline hafnia", "design": {"dopant": "Sn", "codopant": "Mo", "share": 25}, "added_cations_1e14_per_cm2": {"Mo": 1.81, "Sn": 5.44}, "method": "Learned potentials made this structure. NEP89 quenched the two films, and PET-MAD relaxed them, and then, with every mass set to 25 u, melted the middle of the stack at 5000 K, held it at 3200 K for 4.5 ps, cooled it to 1400 K in 9 ps and then to 100 K, and relaxed it. r²SCAN at 500 eV (PAW, Γ point, dipole correction) then relaxed it for up to 12 steps, towards 0.12 eV/Å. Atoms tagged 0 stayed where the potentials put them, and those tagged 2 moved as one body. The undoped stacks' and crystalline oxides' values were calculated beforehand in the DFT code, with the same PAW files. A threshold shift is the vacuum step of a blank, which is the same stack with a layer of HfO₂, less this stack's.", "check_against_measurements": "This method missed its check: for six elements, differences between mean shifts were 0.32 V off, where 0.25 was allowed and predicting no change gives 0.44. That supports a large change's direction, and not its size. The other quantities are unchecked. No measured shift was compared for Mo. No measured shift was compared for Sn.", "limits": "There is no silicon channel, gate metal or fixed charge, and the layer was put at the interface by hand. The potentials have no explicit long-range electrostatics. PET-MAD's energies favour large dipoles more than r²SCAN's do, so it probably exaggerates differences between layers. The slab's free faces can set its gap. The melt's height is fixed by an assumed volume for each oxide, which the added thickness mostly repeats.", "note": "This is one small glass. Its step scatters from glass to glass by 0.6 to 1.2 V, depending on the layer, so only the mean of many is a prediction. A state's shares are as the DFT code divides it among the atoms, and another division would give other shares.", "zero_of_the_shifts": "The blank only adds HfO₂ to HfO₂, which should shift nothing, yet its vacuum step lies 0.26 ± 0.05 V from that of the stack with no layer, for an unknown cause. So the zero of these shifts is unsure by about that much, and those from the blank were mostly more negative than the measured ones. This layer's mean shift is negative from the blank and positive from the stack with no layer, so the calculation doesn't show which way it moves a threshold.", "threshold_shift_of_all_cells_V": {"mean": -0.128, "standard_error": 0.074, "cells": 120, "mean_from_the_stack_with_no_layer": 0.146}, "r2SCAN": {"vacuum_step_hafnia_less_silica_eV": -1.993, "slab_gap_eV": 2.075, "highest_filled_state_shares": {"Si": 0.0, "O": 0.94, "Hf": 0.06, "Sn": 0.0, "Mo": 0.0}, "lowest_empty_state_shares": {"Si": 0.0, "O": 0.36, "Hf": 0.04, "Sn": 0.01, "Mo": 0.58}, "threshold_shift_V": 0.377, "largest_force_left_eV_per_angstrom": 0.101, "dopants": {"Mo": {"effective_coordination_number": 4.53, "oxygen_bond_angstrom": 1.857, "share_of_its_oxygens_on_Si": 0.0, "share_of_its_oxygens_on_Hf": 0.82}, "Sn": {"effective_coordination_number": 4.74, "oxygen_bond_angstrom": 2.004, "share_of_its_oxygens_on_Si": 0.4, "share_of_its_oxygens_on_Hf": 0.35}}, "Si_O_Si_bridges": 42, "oxygens_on_one_Si": 12, "O_O_bonds": 0}, "structure_from_the_learned_potentials": {"cell_angstrom": [10.5, 10.5, 30.0], "elements": "Si O Si O O O O O O Si O O O O Si Si O Si O Si O O O O Si O Si Si O O Si O O Si Si Si O O O Si O Si O O O Si Si Si Si O O O O O O O O O O O Si Si O O Si O O Si O O O O Hf O O O O O O O O O O O Hf Hf Hf O Hf O O O O O Hf Hf O O Hf O Hf O O O Hf O O O O Hf Hf O O Hf O O O O Hf Hf O O Hf Hf O O Hf O O Hf O O O Hf Hf O O O Hf O Hf O Hf O Sn O O O O O O O O Mo Sn O O O O O O O Sn Mo O O Sn O Sn Sn", "tags": "11101010110010101110000110000110000010011010110111100110111000100001110011112122211211121222111221212222121122212221211121121112211112211221222211111111111111111111111111", "positions_angstrom": [[4.343, 9.937, 12.31], [10.36, 1.239, 10.537], [1.723, 8.672, 12.528], [9.895, 1.526, 6.31], [3.942, 5.228, 17.165], [2.95, 8.216, 5.588], [3.279, 8.755, 12.018], [3.954, 6.67, 9.013], [9.97, 1.162, 18.758], [10.314, 0.472, 11.987], [7.539, 0.433, 5.542], [5.524, 9.154, 5.513], [1.226, 7.209, 12.028], [8.316, 4.594, 7.954], [6.805, 8.869, 10.955], [4.426, 3.384, 8.836], [9.278, 10.248, 15.177], [6.946, 5.314, 8.565], [2.115, 2.401, 10.6], [0.412, 2.685, 6.853], [1.203, 8.597, 7.5], [1.874, 0.763, 8.478], [1.94, 2.366, 6.437], [7.265, 5.624, 10.098], [8.135, 6.121, 11.347], [10.326, 4.081, 6.288], [7.068, 9.426, 5.984], [8.041, 10.284, 8.583], [0.317, 2.795, 8.482], [6.305, 6.709, 7.909], [3.557, 2.267, 11.351], [9.375, 7.399, 7.534], [2.1, 6.208, 7.083], [9.219, 7.242, 5.916], [4.06, 9.236, 6.243], [2.875, 1.327, 7.288], [3.656, 2.886, 12.839], [3.12, 4.274, 8.508], [8.546, 5.795, 5.591], [9.546, 2.146, 17.501], [4.084, 10.28, 13.842], [1.636, 7.568, 6.31], [7.743, 5.215, 12.598], [5.764, 4.244, 8.483], [8.788, 4.372, 14.843], [7.578, 4.137, 13.793], [8.265, 1.59, 6.419], [5.128, 7.679, 8.586], [0.513, 6.746, 10.654], [7.655, 5.483, 17.189], [7.77, 7.709, 11.548], [0.289, 7.352, 5.383], [3.415, 0.221, 6.244], [9.708, 5.896, 11.053], [5.928, 9.559, 12.141], [9.588, 9.929, 8.247], [9.554, 3.679, 18.097], [4.602, 3.051, 10.4], [0.846, 9.762, 11.712], [7.849, 1.303, 7.998], [10.303, 8.498, 8.297], [2.657, 5.803, 8.557], [1.505, 5.916, 9.69], [7.112, 9.356, 7.616], [8.732, 4.411, 6.41], [4.313, 8.902, 7.794], [8.168, 8.371, 5.382], [1.042, 1.77, 9.539], [3.987, 0.709, 11.38], [10.495, 8.034, 9.812], [4.19, 2.051, 7.934], [7.878, 3.098, 5.917], [4.284, 4.887, 19.28], [7.519, 9.025, 17.101], [0.669, 3.308, 20.476], [7.765, 0.941, 20.982], [0.753, 4.324, 24.617], [9.563, 6.025, 18.993], [4.254, 4.324, 24.617], [0.754, 9.573, 24.618], [9.506, 1.915, 22.608], [4.236, 8.67, 20.837], [2.632, 0.85, 18.888], [7.754, 9.572, 24.617], [6.124, 7.618, 20.561], [9.392, 5.302, 16.434], [2.143, 2.923, 16.629], [4.256, 9.573, 24.617], [0.776, 4.903, 19.204], [6.005, 9.89, 22.798], [6.003, 1.917, 22.608], [9.506, 9.89, 22.797], [7.734, 6.068, 20.918], [9.829, 8.718, 18.761], [9.453, 2.018, 20.585], [2.504, 8.422, 24.188], [4.251, 7.133, 24.555], [7.979, 3.365, 20.355], [9.505, 3.173, 24.19], [4.681, 10.341, 17.105], [4.255, 5.758, 23.087], [7.757, 4.324, 24.618], [7.757, 7.131, 24.558], [4.256, 1.883, 24.564], [9.483, 7.516, 20.455], [2.504, 4.642, 22.799], [5.88, 6.255, 19.106], [0.765, 6.046, 20.958], [9.506, 4.637, 22.795], [6.005, 3.173, 24.191], [9.506, 8.422, 24.189], [4.204, 0.688, 20.887], [0.755, 7.131, 24.562], [4.256, 0.511, 23.092], [2.499, 7.168, 22.604], [2.386, 1.1, 15.664], [0.756, 1.882, 24.563], [0.232, 2.152, 16.391], [7.566, 5.022, 19.085], [2.507, 7.435, 20.554], [2.506, 1.92, 22.609], [5.7, 8.269, 9.957], [0.894, 10.0, 19.111], [2.505, 3.175, 24.192], [0.791, 0.749, 20.892], [0.818, 8.6, 20.664], [2.461, 2.193, 20.406], [6.006, 4.64, 22.799], [6.006, 7.166, 22.606], [6.146, 2.291, 20.461], [2.721, 8.922, 18.965], [0.631, 9.873, 16.928], [5.963, 3.73, 18.966], [7.756, 0.508, 23.09], [0.754, 5.76, 23.088], [2.325, 7.558, 16.519], [8.078, 1.702, 17.04], [7.755, 1.881, 24.56], [0.756, 0.51, 23.091], [7.817, 8.574, 20.62], [7.757, 5.757, 23.088], [9.508, 7.166, 22.606], [6.005, 8.423, 24.188], [2.506, 9.894, 22.8], [4.365, 0.8, 15.409], [1.056, 5.023, 16.991], [3.665, 6.072, 14.591], [6.439, 0.64, 15.223], [2.46, 6.064, 19.091], [9.784, 7.131, 15.902], [6.098, 4.394, 14.391], [4.244, 2.739, 15.892], [7.692, 2.591, 13.276], [4.235, 10.02, 19.371], [9.417, 8.802, 16.78], [5.78, 1.013, 18.973], [5.654, 9.043, 18.97], [1.476, 8.976, 14.098], [4.181, 3.271, 20.639], [2.465, 3.468, 18.631], [2.253, 4.15, 15.08], [8.775, 0.036, 12.361], [6.691, 0.248, 17.312], [2.692, 5.966, 16.142], [0.307, 1.239, 13.364], [7.612, 9.991, 10.089], [0.799, 0.123, 15.0], [4.179, 6.041, 20.989], [4.192, 4.079, 14.3], [8.058, 0.833, 14.015]]}, "structure_after_r2SCAN": {"cell_angstrom": [10.5, 10.5, 30.0], "elements": "Si O Si O O O O O O Si O O O O Si Si O Si O Si O O O O Si O Si Si O O Si O O Si Si Si O O O Si O Si O O O Si Si Si Si O O O O O O O O O O O Si Si O O Si O O Si O O O O Hf O O O O O O O O O O O Hf Hf Hf O Hf O O O O O Hf Hf O O Hf O Hf O O O Hf O O O O Hf Hf O O Hf O O O O Hf Hf O O Hf Hf O O Hf O O Hf O O O Hf Hf O O O Hf O Hf O Hf O Sn O O O O O O O O Mo Sn O O O O O O O Sn Mo O O Sn O Sn Sn", "tags": "11101010110010101110000110000110000010011010110111100110111000100001110011112122211211121222111221212222121122212221211121121112211112211221222211111111111111111111111111", "positions_angstrom": [[4.394, 9.925, 12.313], [10.372, 1.237, 10.519], [1.782, 8.683, 12.508], [9.895, 1.526, 6.31], [4.04, 5.29, 17.118], [2.95, 8.216, 5.588], [3.352, 8.716, 12.048], [3.954, 6.67, 9.013], [10.142, 1.26, 18.708], [10.393, 0.468, 11.957], [7.539, 0.433, 5.542], [5.524, 9.154, 5.513], [1.234, 7.232, 12.027], [8.316, 4.594, 7.954], [6.826, 8.863, 10.942], [4.426, 3.384, 8.836], [9.378, 10.309, 15.167], [6.945, 5.311, 8.561], [2.135, 2.375, 10.6], [0.412, 2.685, 6.853], [1.203, 8.597, 7.5], [1.874, 0.763, 8.478], [1.94, 2.366, 6.437], [7.266, 5.61, 10.097], [8.152, 6.118, 11.324], [10.326, 4.081, 6.288], [7.068, 9.426, 5.984], [8.041, 10.284, 8.583], [0.317, 2.795, 8.482], [6.308, 6.71, 7.91], [3.581, 2.234, 11.335], [9.375, 7.399, 7.534], [2.1, 6.208, 7.083], [9.219, 7.242, 5.916], [4.06, 9.236, 6.243], [2.875, 1.327, 7.288], [3.712, 2.846, 12.832], [3.12, 4.274, 8.508], [8.546, 5.795, 5.591], [9.667, 2.208, 17.443], [4.134, 10.288, 13.844], [1.636, 7.568, 6.31], [7.776, 5.223, 12.592], [5.764, 4.244, 8.483], [8.904, 4.375, 14.794], [7.692, 4.112, 13.754], [8.265, 1.59, 6.419], [5.127, 7.679, 8.585], [0.522, 6.761, 10.649], [7.809, 5.52, 17.121], [7.786, 7.698, 11.532], [0.289, 7.352, 5.383], [3.415, 0.221, 6.244], [9.725, 5.895, 11.039], [5.977, 9.56, 12.144], [9.588, 9.929, 8.247], [9.7, 3.744, 18.036], [4.615, 3.039, 10.396], [0.978, 9.807, 11.665], [7.849, 1.303, 7.998], [10.303, 8.498, 8.297], [2.657, 5.803, 8.557], [1.518, 5.928, 9.699], [7.112, 9.356, 7.616], [8.732, 4.411, 6.41], [4.313, 8.902, 7.794], [8.168, 8.371, 5.382], [1.051, 1.771, 9.527], [4.019, 0.68, 11.367], [10.495, 8.049, 9.819], [4.19, 2.051, 7.934], [7.878, 3.098, 5.917], [4.432, 5.008, 19.222], [7.652, 9.08, 17.059], [0.798, 3.448, 20.451], [7.906, 1.079, 20.918], [0.902, 4.495, 24.559], [9.705, 6.112, 18.929], [4.403, 4.495, 24.559], [0.903, 9.744, 24.56], [9.655, 2.086, 22.55], [4.374, 8.815, 20.8], [2.79, 0.936, 18.848], [7.903, 9.743, 24.559], [6.269, 7.738, 20.491], [9.534, 5.34, 16.355], [2.241, 3.013, 16.57], [4.404, 9.743, 24.559], [0.914, 5.009, 19.152], [6.154, 10.061, 22.74], [6.152, 2.088, 22.55], [9.654, 10.06, 22.739], [7.879, 6.204, 20.853], [9.972, 8.801, 18.698], [9.594, 2.154, 20.523], [2.652, 8.593, 24.13], [4.4, 7.303, 24.497], [8.117, 3.489, 20.296], [9.654, 3.344, 24.132], [4.789, 10.383, 17.062], [4.404, 5.928, 23.029], [7.905, 4.494, 24.56], [7.906, 7.302, 24.5], [4.405, 2.054, 24.507], [9.625, 7.628, 20.386], [2.653, 4.813, 22.741], [6.022, 6.36, 19.033], [0.908, 6.189, 20.898], [9.654, 4.808, 22.737], [6.154, 3.343, 24.133], [9.654, 8.593, 24.131], [4.376, 0.822, 20.825], [0.903, 7.302, 24.504], [4.405, 0.681, 23.034], [2.648, 7.339, 22.546], [2.481, 1.173, 15.623], [0.904, 2.053, 24.505], [0.334, 2.214, 16.312], [7.7, 5.128, 19.023], [2.646, 7.558, 20.492], [2.655, 2.091, 22.552], [5.706, 8.273, 9.956], [1.041, 10.1, 19.04], [2.653, 3.345, 24.134], [0.942, 0.889, 20.838], [0.964, 8.737, 20.601], [2.582, 2.311, 20.347], [6.155, 4.811, 22.742], [6.154, 7.336, 22.548], [6.276, 2.399, 20.389], [2.885, 9.016, 18.899], [0.77, 9.92, 16.88], [6.101, 3.834, 18.908], [7.905, 0.678, 23.032], [0.903, 5.93, 23.03], [2.457, 7.619, 16.381], [8.19, 1.745, 17.043], [7.903, 2.052, 24.502], [0.905, 0.681, 23.033], [7.962, 8.695, 20.555], [7.906, 5.928, 23.03], [9.657, 7.336, 22.548], [6.153, 8.594, 24.13], [2.654, 10.065, 22.742], [4.455, 0.849, 15.375], [1.206, 5.089, 16.921], [3.861, 6.088, 14.518], [6.536, 0.683, 15.18], [2.602, 6.156, 19.052], [9.898, 7.177, 15.849], [6.211, 4.271, 14.384], [4.322, 2.792, 15.854], [7.864, 2.577, 13.212], [4.377, 10.123, 19.338], [9.544, 8.853, 16.722], [5.89, 1.116, 18.902], [5.814, 9.155, 18.926], [1.513, 9.007, 14.071], [4.301, 3.4, 20.565], [2.539, 3.537, 18.578], [2.362, 4.226, 14.997], [8.878, -0.041, 12.353], [6.797, 0.281, 17.268], [2.833, 6.023, 16.037], [0.375, 1.264, 13.32], [7.627, 9.994, 10.094], [0.902, 0.185, 14.96], [4.342, 6.195, 20.922], [4.297, 4.083, 14.231], [8.138, 0.812, 13.955]]}, "run_times": ["melt and quench of 2 cells with the learned potential PET-MAD, 64 runs (170 atoms): 3,435 to 5,877 s each on 4 vCPUs (AMD EPYC, Intel Xeon).", "r²SCAN relaxation, 128 runs (170 atoms): 149 to 1,060 s each on 16 vCPUs (AMD EPYC, Intel Xeon).", "HSE06 single point, 3 runs (170 atoms): 478 to 799 s each on 16 vCPUs (AMD EPYC, Intel Xeon)."]}